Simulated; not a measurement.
{"formula": "NbNiCu", "space_group": "P-6m2", "property": "electric field gradients and quadrupole couplings", "method": {"name": "r²SCAN", "program": "our DFT code", "known_error": "In our tests on 74 crystals, 83 quadrupole couplings of various elements lay typically 10% from the measured ones, and within 25% four times in five, though small ones can be far off."}, "notes": ["The gradients are for atoms at rest. Vzz is the tensor's principal value of largest size. A coupling is the size of eQVzz/h, for the isotope's tabulated quadrupole moment Q (Stone, IAEA, INDC(NDS)-0833, 2021).", "The gradient at Ni is less sure than the known error says. In our repeats of gradients over 0.3 × 10²¹ V/m² that passed our other checks, our DFT code's and VASP's sizes differed by over a quarter at 17 of 48 sites of Ni and 12 of 44 of Ir, against 4% of all others."], "caution": "Some of these results are doubtful; see the notes after them.", "structure": {"cell": {"a": 4.174, "c": 2.612}, "sites": [["Nb", "1a", 0, 0, 0], ["Ni", "1d", "1/3", "2/3", 0.5], ["Cu", "1f", "2/3", "1/3", 0.5]], "relaxed_in": "r²SCAN", "starting_structure": "a calculated one from the Alexandria database"}, "values": {"sites": {"Nb": {"Vzz_1e21_V_per_m2": 6.29, "asymmetry": 0.0, "isotope": "93Nb", "quadrupole_coupling_size_MHz": 48.7, "highest_NQR_line_MHz": 8.11}, "Ni": {"Vzz_1e21_V_per_m2": 1.15, "asymmetry": 0.0, "isotope": "61Ni", "quadrupole_coupling_size_MHz": 4.52, "highest_NQR_line_MHz": 2.26}, "Cu": {"Vzz_1e21_V_per_m2": 3.72, "asymmetry": 0.0, "Vzz_axis": "along c (towards a neighbouring Cu)", "isotope": "63Cu", "quadrupole_coupling_size_MHz": 19.8, "highest_NQR_line_MHz": 9.88}}}, "ground_state": {"method": "r²SCAN", "program": "our DFT code", "energy_above_hull_meV_per_atom": 50, "magnetic_order": "none"}, "notes_on_the_results": {"notes": ["By Löwdin's projections, Cu's d orbitals hold 9.66 electrons, and dxy + dx²−y² − (dxz + dyz)/2 − dz² is −0.05, with z along the axis of Vzz. These counts move charge from anions to cations, so they compare only between sites with like neighbours, and to about 0.03 electron. A positive imbalance makes Vzz more positive, but uneven p orbitals, which aren't counted, often outweigh it.", "At Nb and Ni, a coarser mesh of k-points may change the gradient by up to a quarter, or by 0.04 × 10²¹ V/m² where it is small."]}, "run_times": {"this_property": ["Our DFT code, r²SCAN single point with electric field gradients (3 atoms, 31,347 k-points): 21 s on 16 vCPUs (AMD EPYC).", "Our DFT code, r²SCAN single point with electric field gradients (3 atoms, 12,400 k-points): 33 s on 4 vCPUs (AMD EPYC).", "Our DFT code, r²SCAN single point (3 atoms, 6,400 k-points): 25 s on 4 vCPUs (AMD EPYC).", "Together these used 9.5 vCPU-minutes."]}}